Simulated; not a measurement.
{"formula": "Fr2AuAsCl6", "space_group": "Fm-3m", "property": "Mössbauer parameters", "of": {"nucleus": "197Au"}, "method": {"name": "r²SCAN+rVV10", "program": "dft", "known_error": "In our tests on ten salts, and no alloy, its splittings missed the measured ones by 0.4 mm/s on average, and by as much where they were small."}, "notes": ["The parameters are for atoms at rest. They are calculated with harder PAW data than usual. Velocities are for the γ ray of 77.3 keV.", "The line was fitted to shifts from −1.47 to +2.45 mm/s, so one outside that range may be further off.", "The values leave out spin–orbit coupling.", "The remaining notes are on the crystal's structure and ground state.", "Nearly all the compounds of Fr from which the hull is built are copies of like elements' compounds, so a missing competing phase is likelier than usual."], "caution": "The crystal's structure or ground state is in some doubt; see the notes after the results.", "values": {"sites": {"Au": {"isomer_shift_mm_per_s": null, "quadrupole_splitting_mm_per_s": 0}}}, "structure": {"cell": {"a": 10.385}, "sites": [["Fr", "8c", 0.25, 0.25, 0.25], ["As", "4a", 0, 0, 0], ["Au", "4b", 0.5, 0.5, 0.5], ["Cl", "24e", 0.2426, 0, 0]], "relaxed_in": "r²SCAN+rVV10", "starting_structure": "a guess, made by putting other elements into a known structure and scaling its cell"}, "ground_state": {"method": "r²SCAN+rVV10", "program": "dft", "energy_above_hull_meV_per_atom": 91, "magnetic_order": "none"}, "notes_on_the_results": {"notes": ["At Au the isomer shift comes out as −6.19 mm/s.", "By Löwdin's projections, Au's d orbitals hold 9.79 electrons. These counts move charge from anions to cations, so they compare only between sites with like neighbours, and to about 0.03 electron.", "The isomer shift is against a source in Pt, from the density at the nucleus by a straight line that is fitted to the measured shifts of 12 sites. It misses those by nearly a fifth of their range, so the shift isn't given as a value.", "The remaining notes are on the crystal's structure and ground state.", "In r²SCAN+rVV10, a gap as narrow as this crystal's is often half the real one, or less."]}, "run_times": {"this_property": ["r²SCAN+rVV10 single point with electric field gradients (10 atoms, 5×5×5 k-mesh, 800 eV cutoff): 45 s on 4 vCPUs (Intel Xeon).", "r²SCAN+rVV10 single point (10 atoms, 5×5×5 k-mesh): 36 s on 4 vCPUs (Intel Xeon).", "Together these used 5.4 vCPU-minutes."]}}